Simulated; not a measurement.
{"formula": "ScSnSe3", "space_group": "Cmc2_1", "property": "Mössbauer parameters", "of": {"nucleus": "119Sn"}, "method": {"name": "r²SCAN+rVV10", "program": "dft", "known_error": "In our tests its isomer shifts missed 27 measured ones by 0.12 mm/s on average, and its splittings were typically a quarter off, and too large for tin(II)."}, "notes": ["The parameters are for atoms at rest. Velocities are for the γ ray of 23.87 keV. The splitting has the sign of eQVzz, for the excited level's tabulated quadrupole moment Q of −132 mb (Stone, IAEA, INDC(NDS)-0833, 2021).", "The isomer shift is against CaSnO₃ or SnO₂, from the density at the nucleus by a straight line that is fitted to the measured shifts of 27 sites. How well it ranks similar crystals hasn't been tested.", "Spin–orbit coupling is left out, which can move the gradients at and beside Sn. In our tests it moved some heavy elements' by next to nothing, and Bi's in Bi₂Se₃ by over half.", "Where the asymmetry is near 1, the signs and Vzz's axis say little."], "structure": {"cell": {"a": 3.895, "b": 19.248, "c": 6.895}, "sites": [["Sc", "4a", 0, 0.1676, 0], ["Sn", "4a", 0, 0.3553, 0.0091], ["Se", "4a", 0, 0.0778, 0.6941], ["Se", "4a", 0, 0.2522, 0.3225], ["Se", "4a", 0, 0.4088, 0.6537]], "relaxed_in": "r²SCAN+rVV10", "starting_structure": "a calculated one from the Alexandria database"}, "values": {"sites": {"Sn": {"isomer_shift_mm_per_s": 2.51, "quadrupole_splitting_mm_per_s": -0.28, "Vzz_1e21_V_per_m2": 2.99, "asymmetry": 0.95, "Vzz_axis": "at 59° to its shortest bond (to Se)"}}}, "ground_state": {"method": "r²SCAN+rVV10", "program": "dft", "energy_above_hull_meV_per_atom": 76, "magnetic_order": "none"}, "notes_on_the_results": {"notes": ["By Löwdin's projections, Sn's valence shell holds 1.55 s and 1.96 p electrons, of which the p orbital along the axis of Vzz holds 0.66 electrons, and the two across it 0.65 each on average. These counts move charge from anions to cations, so they compare only between sites with like neighbours, and to about 0.03 electron. In our tests an imbalance of under 0.2 electron followed the gradient poorly. In a few test crystals an s electron was worth about +3.6 mm/s of shift, and a p electron −0.4."]}, "run_times": {"this_property": ["r²SCAN+rVV10 single point with electric field gradients, 2 runs (10 atoms): 35 s (864 k-points) and 54 s (1,620 k-points) on 16 vCPUs (AMD EPYC).", "r²SCAN+rVV10 single point (10 atoms, 360 k-points): 18 s on 16 vCPUs (AMD EPYC).", "Together these used 29 vCPU-minutes."]}}